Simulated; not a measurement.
{"fragment": "AlI3", "formula": "AlI3", "face": "RhAl(110)", "about": "Part of a network of reactions for the thermal atomic layer deposition of RhAl on itself. The slab was cut from the crystal at rev-vdW-DF2's lattice (a = 2.990 Å), and is 6.4 Å thick, with its lowest 50% of atoms held and Al and Rh outermost. In rev-vdW-DF2 it had the lowest surface energy of 8 endings of 5 low-index faces that aren't polar, each in its smallest cell, at chemical potentials midway between those of the film's equilibria with its two neighbouring solids. In rev-vdW-DF2's tests of this slab with Cl, CO and an adatom, a finer k-mesh than the energies' moved an energy of adsorption by up to 0.04 eV (2.3%), a wider cell (where the site was the same) by 0.009 eV (0.5%), and more held layers by 0.06 eV (3.7%), where the percentages are of those energies' mean size.", "method": "Plane-wave PAW DFT. rev-vdW-DF2 made the structures and vibrations, from starts that learned potentials proposed, and r²SCAN+rVV10, optB88-vdW and RPBE are single points on those structures. optB88-vdW is close kin to rev-vdW-DF2, so their agreement shows little, and RPBE has no dispersion, so it binds large fragments too weakly. A star marks what is adsorbed. Each fragment is alone in its cell on a clean face, where a film that grows is crowded and rough. Energies are electronic, with no zero-point energy unless they say so. The slab is Al32Rh32, with its lowest 32 atoms held, in a cell of 1.01 nm² by 22.5 Å, with a dipole correction. Its k-mesh is 2×2 shifted for structures and 3×3 for energies, which are extrapolated from a Gaussian smearing of 0.2 eV. Each energy had a search for lower electronic states. rev-vdW-DF2's also tested for a magnet, and the other methods have spin only where it found one. Free molecules and solids were relaxed in rev-vdW-DF2 too, in cells and meshes of their own, and each method has one cutoff for them and the slab. Atoms count as bonded within 1.22 times the sum of their covalent radii plus 0.1 Å, and hollows of different stacking aren't told apart. Wavenumbers are with the slab held still, so by the reduced mass the stretch of a bond to one of its atoms is too low, by up to about half where that atom is much the lighter.", "search": "The learned potential PET-MAD relaxed 112 starts, which were made by bringing the free molecule down onto the face, and as that could put its centre on the slab, 48 more that were docked. It then tried 64 changes to the lowest. Another learned potential relaxed 144 more starts. DFT relaxed 4 of the proposed structures.", "known_errors": ["Against 9 binding energies of H, O and small molecules on Ru, Rh and Ir, derived from measurements, the mean absolute error was 0.33 eV (29% of the mean size) in rev-vdW-DF2, 0.49 (43%) in r²SCAN+rVV10, 0.33 (29%) in optB88-vdW and 0.29 (25%) in RPBE. In rev-vdW-DF2, all of them were too strong. RPBE's error is mostly that of NH₃ and two alkanes, which it binds too weakly or not at all. In rev-vdW-DF2, 7 differences between them of over 0.2 eV (0.61 on average) were 25% off, and 100% had the right sign. So rev-vdW-DF2 missed our pass mark (0.2 eV and 25%, with differences under 50% off and 85% right in sign). Trends between faces are barely tested. No measured case had a halogen, a precursor or a large ligand, or was on Mo or a compound.", "In all 26 whole reactions that were checked against tabulated enthalpies (of metal halides, carbonyls and RuO₄), all four methods put the way from the gaseous precursor to the film too far uphill, by a mean 1.6 to 1.9 eV a molecule (47% to 57% of the mean size). Their spread doesn't show this error, and how it's shared among the steps is unknown.", "A random 75 early fragments were searched again, about three times as hard and from another seed. In rev-vdW-DF2 that found a state over 0.1 eV lower (3% of a mean formation energy) in 6 of them, by at most 0.8 eV. The larger ones among them had had about 50 to 65 starts on PET-MAD, where later ones have 112."], "first_starts_that_became_something_else_on_PET-MAD": {"AlI* + 2 I*": 72, "AlI2* + I*": 19, "Al* + 3 I*": 2}, "adsorption_energy_eV": {"reaction": "AlI3(g) → AlI3*", "rev-vdW-DF2": -3.07, "r²SCAN+rVV10": -3.33, "optB88-vdW": -2.98, "RPBE": -1.58, "range": "1.75 eV, 64% of their mean size (0.35 eV without RPBE)", "signs": "agree"}, "formation_energy_eV": {"reaction": "Al(solid) + 3 HI(g) → AlI3* + 1.5 H2(g)", "rev-vdW-DF2": -5.78, "r²SCAN+rVV10": -6.17, "optB88-vdW": -5.94, "RPBE": -4.26, "range": "1.91 eV, 34% of their mean size (0.39 eV without RPBE)", "signs": "agree"}, "desorption": {"about": "Whole, by detailed balance with an ideal gas, assuming that every collision sticks with no barrier, on 15 sites a nm². It may react sooner. The adsorbate's atoms vibrate harmonically on a rigid slab, with imaginary modes and those under 50 cm⁻¹ raised to that, which understates the entropy of what is loosely bound.", "°C": [200, 300, 400], "rev-vdW-DF2_zero_point_change_on_adsorbing_eV": 0.01, "free_energy_of_adsorption_at_10_Pa_eV": {"rev-vdW-DF2": [-1.73, -1.47, -1.2], "r²SCAN+rVV10": [-1.99, -1.73, -1.47], "optB88-vdW": [-1.65, -1.38, -1.12], "RPBE": [-0.25, 0.02, 0.28]}, "log10_rate_constant_per_s": {"rev-vdW-DF2": [-14.8, -9.3, -5.5], "r²SCAN+rVV10": [-17.6, -11.6, -7.5], "optB88-vdW": [-13.9, -8.6, -4.9], "RPBE": [1.0, 3.7, 5.6], "range": [18.6, 15.3, 13.1], "range_without_RPBE": [3.7, 3.0, 2.6]}}, "in_rev-vdW-DF2": {"bonded": "Al to 2 Al and 1 Rh; I to 1 Rh (×3)", "bonds_to_the_slab_Å": {"Al1–Rh(s)": [2.36], "Al1–Al(s)": [3.06, 3.06], "I2–Rh(s)": [2.79], "I3–Rh(s)": [2.9], "I4–Rh(s)": [2.9]}, "own_bonds_Å": {"Al1–I2": 2.81, "Al1–I3": 2.71, "Al1–I4": 2.71}, "bader_charge_e": 0.27, "bader_charges_e": {"Al1": 1.77, "I2": -0.47, "I3": -0.52, "I4": -0.52}, "work_function_eV": {"clean": 5.05, "with_it": 4.7}, "d_band_centre_of_the_bonded_atoms_when_clean_eV": -1.61, "largest_move_of_a_slab_atom_Å": 0.15, "wavenumbers_cm-1": "19 33 34 54 55 60 69 88 97 192 250 326", "structure_Å": "Al1 0.00 0.00 2.04; I2 -2.26 1.60 2.56; I3 1.97 1.69 2.82; I4 -0.93 -2.42 2.82; Al(s) -0.38 2.10 -0.15; Al(s) -2.11 -0.34 -0.15; Rh(s) 0.49 -0.35 -0.24; Rh(s) -2.97 2.10 -0.10; Rh(s) 2.21 2.06 -0.05; Rh(s) -1.20 -2.77 -0.05"}, "doubts": ["Some of these results are doubtful; see the notes after them."], "notes_on_the_results": {"doubts": ["In DFT 3 of its 4 starts didn't stay whole, and the lowest of those became AlI2* + I*, so this minimum may be a high and short-lived one, whose energy is no guide to how strongly the face binds it."]}, "run_times": ["a search for a fragment's poses with the learned potential PET-MAD (68 atoms): 393 s on 16 vCPUs (AMD EPYC).", "relaxations with a learned potential, and not DFT (68 atoms): 24 s on one shared H100.", "rev-vdW-DF2 relaxation of a slab, 5 runs (64 to 68 atoms): 21 to 140 s each on 16 vCPUs (AMD EPYC, Intel Xeon).", "rev-vdW-DF2 single point on a slab, with a search for lower electronic states, 3 runs (64 to 68 atoms): 12 to 139 s each on 16 vCPUs (AMD EPYC).", "r²SCAN+rVV10 single point on a slab, with a search for lower electronic states, 2 runs (64 to 68 atoms): 55 to 69 s each on 16 vCPUs (AMD EPYC).", "optB88-vdW single point on a slab, with a search for lower electronic states, 2 runs (64 to 68 atoms): 19 to 26 s each on 16 vCPUs (AMD EPYC).", "RPBE single point on a slab, with a search for lower electronic states, 2 runs (64 to 68 atoms): 16 to 54 s each on 16 vCPUs (AMD EPYC, Intel Xeon).", "rev-vdW-DF2 force constants of an adsorbate by finite differences in the DFT code (68 atoms): 176 s on 16 vCPUs (AMD EPYC)."]}